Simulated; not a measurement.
{"formula": "NaFe2F6", "space_group": "P4_2nm", "property": "relaxed structure and formation energy", "method": {"name": "r²SCAN+U (U = 2.5 eV on Fe)", "program": "dft", "known_error": "On oxides and halides with a U in our tests, it missed measured formation enthalpies by 0.03 eV per atom and volumes by 1% on average. Its competing phases and elements may have used any of our builds. Put on one zero, their energies agreed within 0.13 meV per atom in nine of ten, but about one magnetic run in fifty ended in another state."}, "notes": ["A learned potential took the relaxation's first steps, and DFT finished it. No distortion of lower symmetry was looked for, except any that an order of spins or orbitals brings, so the crystal may be unstable against one.", "The hull is built from a list of measured and predicted phases of these elements, in the same method. Most of those were relaxed by a learned potential and then loosely by DFT, which in a few left the potential's cell as it was.", "The energies of the metals with a U, and of O₂, F₂ and Cl₂, each have a shift that is fitted to measured formation enthalpies.", "In our tests on fluorides of Cr and Co, the method favoured the metal's higher valence by about 0.2 eV per metal atom, which bears on the energy above the hull.", "A label such as Fe1 counts that element's sites, in the structure's order.", "The formation energy is relative to bcc Na, Fe's fitted energy and F₂'s fitted energy.", "In our tests on five chlorides and bromides, the gap in r²SCAN with a U was up to 1.5 eV too narrow. We have tested no fluoride, whose gap may be several eV too narrow.", "r²SCAN+U can choose the wrong magnetic order, or give one to a crystal that really has none.", "With a U, an order of the d orbitals can distort a crystal far more than it really does."], "caution": "Some of these results are doubtful; see the notes after them.", "structure": {"cell": {"a": 4.818, "c": 9.644}, "sites": [["Na", "2a", 0, 0, 0], ["Fe", "2a", 0, 0, 0.3317], ["Fe", "2a", 0, 0, 0.6662], ["F", "4c", 0.1809, 0.1809, 0.5092], ["F", "4c", 0.2034, 0.2034, 0.8116], ["F", "4c", 0.2168, 0.2168, 0.1755]], "relaxed_in": "r²SCAN+U (U = 2.5 eV on Fe)", "before_relaxation": {"source": "a guess, made by putting other elements into another crystal's structure, and relaxing or resizing it with learned potentials", "space_group": "P4_2/mnm", "cell": {"a": 4.804, "c": 9.502}, "sites": [["Na", "2a", 0, 0, 0], ["Fe", "4e", 0, 0, 0.3347], ["F", "4f", 0.3163, 0.3163, 0], ["F", "8j", 0.2881, 0.2881, 0.3177]]}}, "values": {"formation_energy_eV_per_atom": -2.705, "energy_above_hull_meV_per_atom": 2, "band_gap_eV": 1.0, "gap_is_direct": false, "least_direct_gap_eV": 2.93, "density_g_per_cm3": 3.69, "volume_Å3_per_atom": 12.43, "magnetic_order": "ferrimagnetic", "kind_of_order_is_decided_in_this_method": true, "net_moment_μB_per_formula_unit": 1.0, "dimensions_of_bonding": 3, "is_polar": true, "nearest_neighbours_Å": {"Fe–F": 1.93, "Na–F": 2.18}, "neighbours": {"Na": "6 F (2 at 2.18, 2 at 2.25 and 2 at 2.28 Å) [NaF₆ octahedron, angles 75 to 102°]", "Fe1": "6 F (2 at 2.03 and 4 at 2.11 Å) [FeF₆ octahedron, angles 71 to 100°]", "Fe2": "6 F (2 at 1.93, 2 at 1.95 and 2 at 1.97 Å) [FeF₆ octahedron, angles 78 to 96°]", "F1": "2 Fe at 1.95 and 2.11 Å and 1 Na at 2.18 Å", "F2": "2 Fe at 1.97 and 2.03 Å (140° apart) and 1 Na at 2.28 Å", "F3": "2 Fe at 1.93 and 2.11 Å and 1 Na at 2.25 Å"}, "shortest_distances_of_other_pairs_Å": {"Na–Fe": 3.2, "Fe–Fe": 3.23}, "lowest_mixture_of_other_formulas": [{"formula": "NaFeF4", "space_group": "P2_1/c", "share_of_atoms": 0.667, "formation_energy_eV_per_atom": -2.792, "structure_is_from": "the Materials Project"}, {"formula": "FeF2", "space_group": "P4_2/mnm", "share_of_atoms": 0.333, "formation_energy_eV_per_atom": -2.537, "structure_is_from": "the Materials Project"}], "energy_above_that_mixture_meV_per_atom": 2}, "notes_on_the_results": {"notes": ["The crystal's relaxation began in space group P4_2/mnm with 18 atoms in the primitive cell, and didn't keep that symmetry.", "Through its 6 F, Na shares edges with 2 Fe, and corners with 8 Fe. Through its 6 F, each Fe shares edges with 1 Na and 1 Fe, and corners with 4 Na and 4 Fe (Fe–F–Fe 137 to 140°).", "Another structure of this formula, one built by analogy with a form of NaMnFeF₆, in space group C2, lies 4 meV per atom above the crystal, which counts as a tie, and its volume is about 2% larger.", "Against the structure on which the magnetic orders were first compared, the lowest one's relaxation shifts atoms by up to 0.10 Å.", "Occupations of the d shells' natural orbitals, out of 1 for each spin, with U = 2.5 eV on Fe: Fe2, majority 0.99 × 5 and minority 0.21, 0.20, 0.08 × 2, 0.07; Fe1, majority 1.00 × 3, 0.99 × 2 and minority 0.99, 0.09, 0.06, 0.03 × 2.", "The electrons with a U may settle in several states, and this is the lowest that a search found in this cell. The orbitals with a U have less symmetry than the starting structure, and the atoms were free to follow.", "The band gap runs from the top of the valence bands at Γ in the majority spin to the bottom of the conduction bands at Γ in the other. The least direct gap within one spin lies at Γ."]}, "run_times": {"relaxation_and_ground_state": ["The learned potential PET-OMat, first guess at the structure, which DFT may not use (18 atoms): 8 s on 4 vCPUs (Intel Xeon).", "r²SCAN+U single point, 30 runs: from 5 s (18 atoms, 75 k-points, light settings) to 39 s (36 atoms, 32 k-points, spin-polarised, light settings) on 4 vCPUs, summing to 9.2 min.", "r²SCAN+U single point, 19 runs (spin-polarised): from 6 s (18 atoms, 192 k-points) to 34 s (36 atoms, 100 k-points) on 16 vCPUs, summing to 4.7 min.", "r²SCAN+U search for the lowest filling of the orbitals, 3 runs (spin-polarised, light settings): from 43 s (36 atoms, 9 k-points) to 90 s (18 atoms, 18 k-points) on 4 vCPUs, summing to 3.3 min.", "r²SCAN+U relaxation, 12 runs (spin-polarised): from 7 s (18 atoms, 72 k-points, 7 steps) to 2.7 min (36 atoms, 100 k-points, 8 steps) on 16 vCPUs, summing to 10 min.", "r²SCAN+U single point, 2 runs (spin-polarised, light settings): 27 s (18 atoms, 75 k-points) and 74 s (36 atoms, 32 k-points) on 4 vCPUs (AMD EPYC).", "r²SCAN+U single point (36 atoms, 32 k-points, spin-polarised, light settings): 14 s on 16 vCPUs (AMD EPYC).", "r²SCAN+U single point with band energies, 2 runs (18 atoms, 192 k-points, spin-polarised): 16 s (bands at 20 k-points) and 22 s (bands at 46 k-points) on 16 vCPUs (Intel Xeon).", "Together these used 5.1 vCPU-hours."]}}